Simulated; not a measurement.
{"formula": "YMg6Ti", "space_group": "P4/mmm", "property": "magnetocrystalline anisotropy and orbital moments", "method": {"name": "r²SCAN with spin–orbit coupling, in the projected form, by second variation, summed by tetrahedra", "program": "dft", "known_error": "On 20 ferromagnetic metals in our tests, given their measured structures and orders, it had the measured easy direction for 16 and the anisotropy constant within a factor of two for 10, but another order can reverse its sign. r²SCAN has no unique form for spins that can tilt. On 60 random magnets with small cells, in the DFT code but with smearing, older PAW data and coarser k-meshes, the spin–orbit part in its multicollinear form, which we trust less, differed from the projected form's by a median of 21%, and had the other sign for 6. In the projected form, second variation came within 10% of self-consistent runs for 56 of the 58 of those that had both."}, "notes": ["These values belong to the calculated collinear order, which may well not be the real one, and another order would have others.", "The anisotropy is for 0 K, and includes the dipolar energy. We haven't tested the orbital moments against measurements.", "An element's sites are numbered as they come in the structure.", "The remaining notes are on the crystal's structure and ground state.", "r²SCAN can give a metal moments that are too large, or that the real one lacks, and can choose the wrong order."], "structure": {"cell": {"a": 6.486, "c": 4.365}, "sites": [["Y", "1a", 0, 0, 0], ["Mg", "2f", 0, 0.5, 0], ["Mg", "4k", 0.2613, 0.2613, 0.5], ["Ti", "1c", 0.5, 0.5, 0]], "relaxed_in": "r²SCAN", "starting_structure": "a calculated one from the Alexandria database"}, "values": {"anisotropy_constant_MJ_per_m3": 0.0018, "anisotropy_energy_meV_per_magnetic_atom": 0.0021, "easy_axis": "c", "direction_is_clear_of_the_k_point_error": true, "orbital_moments_μB": {"spins along c": {"Y": -0.013, "Ti": -0.023}, "spins along a": {"Y": -0.012, "Ti": -0.02}}}, "ground_state": {"method": "r²SCAN", "program": "dft", "energy_above_hull_meV_per_atom": 52, "magnetic_order": "antiferromagnetic"}, "notes_on_the_results": {"notes": ["In the calculated order, spins are opposed in all of the Ti–Ti pairs at 4.36 Å. The real crystal's pattern can be another.", "Spin–orbit coupling is added to the collinear state by second variation. In r²SCAN the spin moments within atomic spheres are Y ±0.47, Mg1 ±0.06, Ti ±1.85 μB. The magnetic atoms are taken to be those of Ti.", "The easy axis is c. Spins at right angles to it, along a, cost 0.0021 meV per magnetic atom more, so K = 0.0018 MJ/m³, to within about 0.0006 from the k-points and how they are summed.", "In meV per magnetic atom, the energy along a less that along c is made of +0.0062 from spin–orbit coupling in second variation with smearing, +0.0002 from removing the smearing and −0.0044 from the dipolar fields between the atoms (without a sample's shape). Half the change in each element's spin–orbit energy is Y −0.0025, Mg +0.0002, Ti +0.0086. That splits what two elements cause together equally between them, and would add up to the first part if second order were exact.", "Orbital moments are means over a site's atoms, projected on orthogonalised (Löwdin) atomic orbitals, in second variation, and positive where parallel to the atom's spin.", "The dipolar part is summed over the spin density of the run without spin–orbit coupling. It leaves out each atom's field on itself, taking an atom to be all the points that lie nearest to it. With touching spheres as the atoms, it would be −0.0048 meV per magnetic atom, in place of −0.0044.", "In its projected form, r²SCAN sees the spin density only along the direction that is being tested, so a tilt of the spins away from that direction has no exchange field.", "The finest k-mesh has 864 points. The directions' energies are summed on it by tetrahedra, which have no smearing but converge more slowly with the k-mesh. The density, the spin and orbital moments and the elements' shares have a Gaussian smearing of 0.1 eV. The PAW data and the cutoff, of 396 eV, are the defaults of the DFT code."]}, "run_times": {"this_property": ["r²SCAN single point (16 atoms, 108 k-points, spin-polarised): 51 s on 4 vCPUs (Intel Xeon).", "NumPy and SciPy, dipolar sum over the spin density: 18 s on 4 vCPUs (Intel Xeon).", "r²SCAN single point with force-theorem magnetic anisotropy, continued from the converged state (16 atoms, 108 k-points, 864-point k-mesh for the non-self-consistent bands, spin-polarised): 6.0 min on 4 vCPUs (Intel Xeon).", "Together these used 28 vCPU-minutes."]}}